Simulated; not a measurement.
{"formula": "Ag5Zn4Sn", "space_group": "P4/mmm", "property": "electric field gradients and quadrupole couplings", "method": {"name": "r²SCAN", "program": "dft", "known_error": "In our tests on 74 crystals, 83 quadrupole couplings of various elements lay typically 10% from the measured ones, and within 25% four times in five, though small ones can be far off."}, "notes": ["The gradients are for atoms at rest. Vzz is the tensor's principal value of largest size. A coupling is the size of eQVzz/h, for the isotope's tabulated quadrupole moment Q (Stone, IAEA, INDC(NDS)-0833, 2021). A site's number counts its element's sites in the structure's order.", "Spin–orbit coupling is left out, which can move the gradients at and beside Sn. In our tests it moved some heavy elements' by next to nothing, and Bi's in Bi₂Se₃ by over half.", "The remaining notes are on the crystal's structure and ground state.", "r²SCAN puts grey tin, the reference for Sn, about 0.1 eV per atom too far below white tin, the metal (against the real difference in Mehl et al., arXiv:2010.07168). So a metal's formation energy can be about 0.1 eV too high for each Sn atom, as our fit to measured intermetallics also finds, with a wide scatter. That changes its energy above the hull only where elemental Sn is a competing phase."], "caution": "Some of these results are doubtful; see the notes after them.", "values": {"sites": {"Ag1": {"Vzz_1e21_V_per_m2": 1.57, "asymmetry": 0.0}, "Ag2": {"Vzz_1e21_V_per_m2": 2.58, "asymmetry": 0.0}, "Ag3": {"Vzz_1e21_V_per_m2": 1.99, "asymmetry": 0.0}, "Zn1": {"Vzz_1e21_V_per_m2": 0.3, "asymmetry": 0.0, "Vzz_axis": "along c", "isotope": "67Zn", "quadrupole_coupling_size_MHz": 0.894, "highest_NQR_line_MHz": 0.268}, "Zn2": {"Vzz_1e21_V_per_m2": -0.33, "asymmetry": 0.0, "Vzz_axis": "along c", "isotope": "67Zn", "quadrupole_coupling_size_MHz": 0.987, "highest_NQR_line_MHz": 0.296}, "Sn": {"Vzz_1e21_V_per_m2": 6.04, "asymmetry": 0.0}}}, "structure": {"cell": {"a": 3.039, "c": 18.245}, "sites": [["Ag", "1a", 0, 0, 0], ["Ag", "2g", 0, 0, 0.1837], ["Ag", "2g", 0, 0, 0.3685], ["Zn", "2h", 0.5, 0.5, 0.0922], ["Zn", "2h", 0.5, 0.5, 0.2768], ["Sn", "1d", 0.5, 0.5, 0.5]], "relaxed_in": "r²SCAN", "starting_structure": "a calculated one from the Alexandria database"}, "ground_state": {"method": "r²SCAN", "program": "dft", "energy_above_hull_meV_per_atom": 59, "magnetic_order": "none"}, "notes_on_the_results": {"notes": ["At Ag1, Ag2, Ag3 and Sn, a coarser mesh of k-points may change the gradient by up to a quarter, or by 0.04 × 10²¹ V/m² where it is small."]}, "run_times": {"this_property": ["r²SCAN single point with electric field gradients, 2 runs (10 atoms): 11 s (1,156 k-points) and 15 s (2,352 k-points) on 16 vCPUs (AMD EPYC)."]}}